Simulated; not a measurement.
{"formula": "Mo2Ni9Zn", "space_group": "P4/mmm", "property": "orbital make-up of the electronic states", "method": {"name": "r²SCAN, with Löwdin's projections of the states", "program": "our DFT code", "known_error": "In our tests on 61 crystals, our DFT code and VASP agreed within 0.05 eV on a centre and 1 point on a share nine times in ten, but another choice of orbitals often changes a share by 10 to 60% of itself, and typically moves a centre by 0.1 eV, or by 0.3 for an early metal's d and 0.7 for a metal's p."}, "notes": ["Our DFT code projects the states on free atoms' orbitals, made orthogonal by Löwdin's method, and our own script averages over energy, so counts and shares are approximate.", "A shell's centre is the mean energy of the middle 80% of its filled states, over all its element's atoms, and its marks are the means around their 10% and 90% points. Its count includes its share of the bonds, so a formally empty shell has one too.", "In our tests against measurement (in arXiv:1505.05245 and arXiv:2007.11150), r²SCAN put the d states of Zn and Cd 1.6 to 3.2 eV too high.", "Energies are from the Fermi level, and states are counted down to −12 eV, or −17 for Mo 4d and Zn 3d. A shell may have gaps between its marks, so its centre is a mean and needn't be a level. Weight in a distant band can pull a mark far out, and the centre too.", "Densities of states are of both spins, and are converged to about 5%, except beside narrow peaks and in dips. Those at the Fermi level are averaged over about 0.1 eV, so beside a steep edge they take in its tail.", "The rest of the states lies in shells that aren't named, such as most elements' outer s, or in no orbital, as between the atoms. Most metals' empty p shells aren't projected on, so their neighbours' counts and shares take in part of that weight."], "caution": "The crystal's structure or ground state is in some doubt; see the notes after the results.", "values": {"filled_shells": {"Mo 4d": {"electrons_per_atom": 5.4, "centre_eV": -3.69, "lower_mark_eV": -5.6, "upper_mark_eV": -0.8}, "Ni 3d": {"electrons_per_atom": 8.8, "centre_eV": -2.39, "lower_mark_eV": -4.3, "upper_mark_eV": -0.9}, "Zn 3d": {"electrons_per_atom": 10.0, "centre_eV": -7.49, "lower_mark_eV": -7.7, "upper_mark_eV": -6.7}}, "states_at_the_fermi_level_per_eV_per_atom": 0.96, "mean_states_per_eV_per_atom_in_ranges_from_the_fermi_level": {"−1.5 to 0 eV": 1.2, "−0.3 to 0 eV": 0.63, "0 to 0.3 eV": 1.15, "0 to 1.5 eV": 0.88}, "shares_at_the_fermi_level_percent": {"Ni 3d": 54, "Mo 4d": 38, "the rest": 9}, "states_at_the_fermi_level_per_eV_per_atom_of_its_element": {"Mo 4d": 2.17, "Ni 3d": 0.68, "Zn 3d": 0.005}}, "structure": {"cell": {"a": 3.573, "c": 10.723}, "sites": [["Mo", "2g", 0, 0, 0.3266], ["Ni", "1c", 0.5, 0.5, 0], ["Ni", "2e", 0, 0.5, 0.5], ["Ni", "2h", 0.5, 0.5, 0.3326], ["Ni", "4i", 0, 0.5, 0.1655], ["Zn", "1a", 0, 0, 0]], "relaxed_in": "r²SCAN", "starting_structure": "a calculated one from the Alexandria database"}, "ground_state": {"method": "r²SCAN", "program": "our DFT code", "energy_above_hull_meV_per_atom": 68, "magnetic_order": "ferromagnetic", "kind_of_order_is_decided_in_this_method": false}, "notes_on_the_results": {"notes": ["Within 1.5 eV of the Fermi level the density of states, per eV and atom and averaged over about 0.1 eV, is highest (2.23) at the lower end of that range. Within 1.5 eV of the Fermi level it is lowest (0.39) at the upper end of that range.", "The remaining notes are on the crystal's structure and ground state.", "The magnetic order is undecided, since the lowest states are too close to rank with confidence. DFT often gives a metal weak moments that the real one lacks, so this one's may not be real."]}, "run_times": {"this_property": ["Our DFT code, r²SCAN single point with density of states (12 atoms, 400 k-points, 1,944-point k-mesh for the density of states, spin-polarised): 93 s on 16 vCPUs (Intel Xeon)."]}}